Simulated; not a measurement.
{"formula": "Sc6Ni5Pt", "space_group": "Cmmm", "property": "relaxed structure and formation energy", "method": {"name": "r²SCAN", "program": "dft", "known_error": "On alloys and other crystals with few anions or none in our tests, it missed measured formation enthalpies by 0.05 eV per atom and volumes by 1.5% on average. Its competing phases and elements may have used any of our builds. Put on one zero, their energies agreed within 0.13 meV per atom in nine of ten, but about one magnetic run in fifty ended in another state."}, "notes": ["A learned potential took the relaxation's first steps, and DFT finished it. No distortion of lower symmetry was looked for, except any that an order of spins or orbitals brings, so the crystal may be unstable against one.", "The values with spin–orbit coupling rest on a further run, with no atom moved. All the others leave it out.", "The hull is built from a list of measured and predicted phases of these elements, in the same method. Most of those were relaxed by a learned potential and then loosely by DFT, which in a few left the potential's cell as it was.", "In our tests the cohesive energies of 22 transition metals missed by 0.4 eV per atom on average, and a compound carries its elements' errors in proportion.", "The states at the Fermi level are averaged over about 0.1 eV.", "A label such as Sc1 counts that element's sites, in the structure's order.", "The formation energy is relative to hcp Sc (ferromagnetic in r²SCAN, unlike the real metal; the moments lower that metal by about 40 meV per Sc atom), ferromagnetic fcc Ni and fcc Pt.", "Our list of phases has no other structure of this formula, so none was compared."], "values": {"formation_energy_eV_per_atom": -0.612, "energy_above_hull_meV_per_atom": 5, "cohesive_energy_eV_per_atom": 5.04, "band_gap_eV": 0.0, "states_at_fermi_level_per_eV_per_atom": 0.64, "unenhanced_sommerfeld_coefficient_mJ_per_K2_per_mol_of_atoms": 1.5, "density_g_per_cm3": 6.57, "volume_Å3_per_atom": 15.97, "magnetic_order": "none", "formation_energy_with_spin_orbit_eV_per_atom": -0.609, "band_gap_with_spin_orbit_eV": 0.0, "states_at_fermi_level_with_spin_orbit_per_eV_per_atom": 0.64, "dimensions_of_bonding": 3, "is_polar": false, "nearest_neighbours_Å": {"Sc–Ni": 2.7, "Sc–Pt": 2.77}, "neighbours": {"Sc1": "6 Ni (2 at 2.70, 2 at 2.73 and 2 at 2.78 Å), 2 Pt at 2.77 Å and 6 Sc (1 at 3.11, 4 at 3.19 and 1 at 3.26 Å)", "Sc2": "7 Ni at 2.72 to 2.77 Å, 1 Pt at 2.79 Å and 6 Sc at 3.12 to 3.22 Å", "Ni1": "8 Sc (4 at 2.73 and 4 at 2.77 Å), 4 Ni at 3.14 Å and 2 Pt at 3.18 Å", "Ni2": "8 Sc (2 at 2.70 and 6 at 2.74 Å) and 6 Ni (2 at 3.14, 2 at 3.18 and 2 at 3.22 Å)", "Ni3": "8 Sc (2 at 2.72, 4 at 2.76 and 2 at 2.78 Å), 4 Ni (2 at 3.15 and 2 at 3.18 Å) and 2 Pt at 3.18 Å", "Pt": "8 Sc (4 at 2.77 and 4 at 2.79 Å) and 6 Ni at 3.18 Å"}, "lowest_mixture_of_other_formulas": [{"formula": "ScNi", "space_group": "Pm-3m", "share_of_atoms": 0.5, "formation_energy_eV_per_atom": -0.466, "structure_is_from": "the Materials Project"}, {"formula": "ScNi2", "space_group": "Fd-3m", "share_of_atoms": 0.25, "formation_energy_eV_per_atom": -0.488, "structure_is_from": "the Materials Project"}, {"formula": "Sc2Pt", "space_group": "Pnma", "share_of_atoms": 0.25, "formation_energy_eV_per_atom": -1.047, "structure_is_from": "the Materials Project"}], "energy_above_that_mixture_meV_per_atom": 5}, "structure": {"cell": {"a": 4.48, "b": 13.439, "c": 6.366}, "sites": [["Sc", "4k", 0, 0, 0.2442], ["Sc", "8n", 0, 0.3307, 0.2473], ["Ni", "2b", 0.5, 0, 0], ["Ni", "4i", 0, 0.1641, 0], ["Ni", "4j", 0, 0.1676, 0.5], ["Pt", "2c", 0.5, 0, 0.5]], "relaxed_in": "r²SCAN", "before_relaxation": {"source": "a calculated one from the Alexandria database", "space_group": "Cmmm", "cell": {"a": 4.549, "b": 13.616, "c": 6.319}, "sites": [["Sc", "4k", 0, 0, 0.2448], ["Sc", "8n", 0, 0.3307, 0.2475], ["Ni", "2b", 0.5, 0, 0], ["Ni", "4i", 0, 0.1641, 0], ["Ni", "4j", 0, 0.1672, 0.5], ["Pt", "2c", 0.5, 0, 0.5]]}}, "notes_on_the_results": {"notes": ["The relaxed crystal is itself among the listed phases, one from Alexandria.", "No lower state came from starting with parallel or opposed spins."]}, "run_times": {"relaxation_and_ground_state": ["The learned potential PET-OMat, first guess at the structure, which DFT may not use (12 atoms): 10 s on 4 vCPUs (AMD EPYC).", "r²SCAN single point, 10 runs (12 atoms): from 14 s (162 k-points, light settings) to 51 s (162 k-points, spin-polarised, light settings) on 4 vCPUs (AMD EPYC), summing to 5.2 min.", "r²SCAN single point (12 atoms, 480 k-points): 12 s on 16 vCPUs (AMD EPYC).", "r²SCAN relaxation, 2 runs (12 atoms): 11 s (192 k-points, 5 steps) and 19 s (480 k-points, 4 steps) on 16 vCPUs (AMD EPYC).", "r²SCAN single point with band energies (12 atoms, 216 k-points, bands at 214 k-points): 19 s on 16 vCPUs (AMD EPYC).", "r²SCAN single point with density of states (12 atoms, 135 k-points, 1,080-point k-mesh for the density of states): 11 s on 16 vCPUs (AMD EPYC).", "r²SCAN+SOC single point with density of states (12 atoms, 135 k-points, 1,080-point k-mesh for the density of states): 91 s on 16 vCPUs (AMD EPYC).", "Together these used 65 vCPU-minutes."]}}